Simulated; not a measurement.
{"formula": "MgRuNbO6", "space_group": "P4_2nm", "property": "orbital make-up of the electronic states", "method": {"name": "r²SCAN, with Löwdin's projections of the states", "program": "our DFT code", "known_error": "In our tests on 61 crystals, our DFT code and VASP agreed within 0.05 eV on a centre and 1 point on a share nine times in ten, but another choice of orbitals often changes a share by 10 to 60% of itself, and typically moves a centre by 0.1 eV, or by 0.3 for an early metal's d and 0.7 for a metal's p."}, "notes": ["Our DFT code projects the states on free atoms' orbitals, made orthogonal by Löwdin's method, and our own script averages over energy, so counts and shares are approximate.", "A shell's centre is the mean energy of the middle 80% of its filled states, over all its element's atoms, and its marks are the means around their 10% and 90% points. Its count includes its share of the bonds, so a formally empty shell has one too.", "What a shell has below the lowest energy that is counted, as in the 2s bands of N, O and F, is left out, so its count can be short.", "Energies are from the valence-band top, and states are counted down to −12 eV. A shell may have gaps between its marks, so its centre is a mean and needn't be a level. Weight in a distant band can pull a mark far out, and the centre too.", "The shares of the highest filled and the lowest empty state are means over any states that are degenerate with them. Those within 0.3 eV can differ, since a flatter band nearby can outweigh that state.", "The rest of the states lies in shells that aren't named, such as most elements' outer s, or in no orbital, as between the atoms. Most metals' empty p shells aren't projected on, so their neighbours' counts and shares take in part of that weight.", "The remaining notes are on the crystal's structure and ground state.", "r²SCAN can choose the wrong magnetic order, or give one to a crystal that really has none."], "caution": "The crystal's structure or ground state is in some doubt; see the notes after the results.", "structure": {"cell": {"a": 4.684, "c": 9.078}, "sites": [["Mg", "2a", 0, 0, 0], ["Ru", "2a", 0, 0, 0.3308], ["Nb", "2a", 0, 0, 0.6688], ["O", "4c", 0.1883, 0.1883, 0.4953], ["O", "4c", 0.1985, 0.1985, 0.1753], ["O", "4c", 0.2051, 0.2051, 0.823]], "relaxed_in": "r²SCAN", "starting_structure": "a calculated one from the Alexandria database"}, "values": {"filled_shells": {"Ru 4d": {"electrons_per_atom": 5.5, "centre_eV": -4.23, "lower_mark_eV": -6.4, "upper_mark_eV": -0.4}, "Nb 4d": {"electrons_per_atom": 2.5, "centre_eV": -4.28, "lower_mark_eV": -6.3, "upper_mark_eV": -1.9}, "O 2p": {"electrons_per_atom": 4.9, "centre_eV": -3.06, "lower_mark_eV": -5.8, "upper_mark_eV": -1.0}}, "shares_within_0.3_eV_of_the_valence_band_top_percent": {"O 2p": 63, "Ru 4d": 32, "Nb 4d": 3, "the rest": 2}, "shares_within_0.3_eV_of_the_conduction_band_bottom_percent": {"Ru 4d": 61, "O 2p": 29, "Nb 4d": 8, "the rest": 3}, "shares_of_the_highest_filled_state_percent": {"O 2p": 66, "Ru 4d": 31, "Nb 4d": 2, "the rest": 2}, "shares_of_the_lowest_empty_state_percent": {"Ru 4d": 71, "O 2p": 21, "Nb 4d": 3, "the rest": 5}}, "ground_state": {"method": "r²SCAN", "program": "our DFT code", "energy_above_hull_meV_per_atom": 44, "magnetic_order": "antiferromagnetic"}, "notes_on_the_results": {"notes": ["The remaining notes are on the crystal's structure and ground state.", "Without a U, the gap in r²SCAN of a compound with moments on an open d shell can be several times too narrow.", "The ground state leaves out spin–orbit coupling, which is strong on Ru, and can change or remove the moments, and with them the order and any gap."]}, "run_times": {"this_property": ["Our DFT code, r²SCAN single point with density of states (36 atoms, 4×4×4 k-mesh, 9×9×9 k-mesh for the density of states, spin-polarised): 1.9 min on 16 vCPUs (AMD EPYC)."]}}